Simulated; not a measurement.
{"formula": "La4Ga3Si", "space_group": "Pmm2", "property": "magnetic moments under pressure", "method": {"name": "r²SCAN, from cells of slightly less and more volume with the shape and atoms relaxed, at 0 K", "program": "dft", "known_error": "In our tests of r²SCAN on three strongly magnetic metals, the net moment's fall with pressure was within 12% of the measured one in two of them, but three times too small in YFe₂, and in 29 crystals whose d ln m/d ln V was 1 or more, another meta-GGA found no magnetic order in half, and typically differed by a factor of two in the rest."}, "caution": "The crystal's structure or ground state is in some doubt; see the notes after the results.", "values": {"log_moment_slope_with_log_volume": 0.54, "hydrostatic_bulk_modulus_GPa": 53.0}, "structure": {"cell": {"a": 4.186, "b": 4.574, "c": 11.522}, "sites": [["La", "1a", 0, 0, 0], ["La", "1b", 0, 0.5, 0.4977], ["La", "1c", 0.5, 0, 0.7204], ["La", "1d", 0.5, 0.5, 0.214], ["Ga", "1a", 0, 0, 0.2911], ["Ga", "1b", 0, 0.5, 0.7932], ["Ga", "1c", 0.5, 0, 0.4261], ["Si", "1d", 0.5, 0.5, 0.925]], "relaxed_in": "r²SCAN", "starting_structure": "a calculated one from the Alexandria database"}, "ground_state": {"method": "r²SCAN", "program": "dft", "energy_above_hull_meV_per_atom": 3, "magnetic_order": "ferromagnetic", "kind_of_order_is_decided_in_this_method": false}, "notes_on_the_results": {"notes": ["With 2% less and more volume (steps of 0.02 in ln V), and the shape and atoms relaxed, in the same magnetic order, the pressure changes by +1.10 and −1.02 GPa, which is a bulk modulus of 53.0 GPa. Each 1% of volume changes a by 0.34%, b by 0.32% and c by 0.34%.", "The integral of the spin density's size, which is 0.20 μB per atom, changes by −1.17% when squeezed and by +0.98% when stretched, so d ln m/d ln V is 0.54. The net moment changes by −0.027 and +0.022 μB per formula unit.", "The remaining notes are on the crystal's structure and ground state.", "The magnetic order is undecided, since the lowest states are too close to rank with confidence. DFT often gives a metal weak moments that the real one lacks, so this one's may not be real."]}, "run_times": {"this_property": ["r²SCAN relaxation in a fixed cell, 8 runs (8 atoms, 384 k-points, spin-polarised): from 52 s (2 steps) to 99 s (4 steps) on 16 vCPUs (AMD EPYC), summing to 9.5 min."]}}